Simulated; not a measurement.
{"formula": "CaCuSn2", "space_group": "Immm", "property": "Mössbauer parameters", "of": {"nucleus": "119Sn"}, "method": {"name": "r²SCAN", "program": "dft", "known_error": "In our tests its isomer shifts missed 27 measured ones by 0.12 mm/s on average, and its splittings were typically a quarter off, and too large for tin(II)."}, "notes": ["The parameters are for atoms at rest. Velocities are for the γ ray of 23.87 keV. The splitting has the sign of eQVzz, for the excited level's tabulated quadrupole moment Q of −132 mb (Stone, IAEA, INDC(NDS)-0833, 2021). A site's number counts its element's sites in the structure's order.", "The isomer shift is against CaSnO₃ or SnO₂, from the density at the nucleus by a straight line that is fitted to the measured shifts of 27 sites. How well it ranks similar crystals hasn't been tested.", "Spin–orbit coupling is left out, which can move the gradients at and beside Sn. In our tests it moved some heavy elements' by next to nothing, and Bi's in Bi₂Se₃ by over half.", "Where the asymmetry is near 1, the signs and Vzz's axis say little."], "caution": "The crystal's structure or ground state is in some doubt; see the notes after the results.", "values": {"sites": {"Sn1": {"isomer_shift_mm_per_s": 2.29, "quadrupole_splitting_mm_per_s": 1.44, "Vzz_1e21_V_per_m2": -17.3, "asymmetry": 0.09, "Vzz_axis": "along b"}, "Sn2": {"isomer_shift_mm_per_s": 1.82, "quadrupole_splitting_mm_per_s": 0.63, "Vzz_1e21_V_per_m2": 6.62, "asymmetry": 0.99}, "Sn3": {"isomer_shift_mm_per_s": 2.19, "quadrupole_splitting_mm_per_s": -1.35, "Vzz_1e21_V_per_m2": 16.3, "asymmetry": 0.13, "Vzz_axis": "at 86° to its shortest bond (to Cu)"}}, "mean_isomer_shift_mm_per_s": 2.12}, "structure": {"cell": {"a": 4.519, "b": 9.324, "c": 17.935}, "sites": [["Ca", "4g", 0, 0.2337, 0], ["Ca", "4i", 0, 0, 0.1998], ["Cu", "8l", 0, 0.2568, 0.3554], ["Sn", "4i", 0, 0, 0.4179], ["Sn", "4j", 0.5, 0, 0.0771], ["Sn", "8l", 0, 0.3401, 0.1956]], "relaxed_in": "r²SCAN", "starting_structure": "a calculated one from the Alexandria database"}, "ground_state": {"method": "r²SCAN", "program": "dft", "energy_above_hull_meV_per_atom": 38, "magnetic_order": "none"}, "notes_on_the_results": {"notes": ["At Sn2 the asymmetry is so near 1 that the quadrupole splitting and Vzz have no sign.", "By Löwdin's projections, Sn1's valence shell holds 1.57 s and 2.86 p electrons, of which the p orbital along the axis of Vzz holds 1.14 electrons, and the two across it 0.86 each on average; Sn2's valence shell holds 1.41 s and 3.31 p electrons, of which the p orbital along the axis of Vzz holds 0.95 electrons, and the two across it 1.18 each on average; Sn3's valence shell holds 1.52 s and 2.90 p electrons, of which the p orbital along the axis of Vzz holds 0.84 electrons, and the two across it 1.03 each on average. These counts move charge from anions to cations, so they compare only between sites with like neighbours, and to about 0.03 electron. In our tests such counts followed large changes of a gradient, but not always those of about 10%. In a few test crystals an s electron was worth about +3.6 mm/s of shift, and a p electron −0.4.", "The remaining notes are on the crystal's structure and ground state.", "Another structure of this formula, one built by analogy with a form of SrCuSn₂, in space group Cmcm, lies 19 meV per atom below the crystal."]}, "run_times": {"this_property": ["r²SCAN single point with electric field gradients, 2 runs (16 atoms): 19 s (288 k-points) and 42 s (512 k-points) on 16 vCPUs (Intel Xeon).", "r²SCAN single point (16 atoms, 288 k-points): 35 s on 16 vCPUs (Intel Xeon).", "Together these used 26 vCPU-minutes."]}}